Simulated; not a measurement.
{"formula": "Cs4US5", "space_group": "I4", "property": "refractive index and optical absorption", "method": {"name": "r²SCAN+rVV10 by independent particles, moved to HSE06's gap, without excitons, local fields, phonons or spin–orbit coupling", "program": "dft", "known_error": "In our tests on 54 crystals with direct gaps over 1.2 eV, it missed the refractive index measured below the gap by 3% on average, while Abbe numbers were about a quarter too high, and absorption near the edge was often only half the measured."}, "notes": ["The onsets share the error of HSE06's gap. In our three tests on gaps that end in an empty f level, HSE06 without spin–orbit coupling lay 0 to 1.1 eV above the measured optical gap.", "Coordinates of k are in the reciprocal axes of the conventional cell.", "The remaining notes are on the crystal's structure and ground state.", "The gap in r²SCAN+rVV10 is typically 20 to 30% too narrow, by our tests.", "With spin–orbit coupling a gap in r²SCAN+rVV10 is usually too narrow, so it needn't be nearer the real one than the gap without."], "caution": "Some of these results are doubtful; see the notes after them.", "values": {"refractive_index_at_long_wavelengths": 2.07, "electronic_permittivity": 4.31, "refractive_index_at_589_nm": 2.25, "refractive_index_at_589_nm_by_polarisation": {"across c": 2.31, "along c": 2.13}, "birefringence_at_long_wavelengths": 0.13, "birefringence_at_589_nm": 0.182, "abbe_number": null, "onset_of_direct_absorption_at_1_per_μm_eV": 2.5, "onset_above_band_gap_eV": 0.28, "onset_of_direct_absorption_at_10_per_μm_eV": 2.56, "direct_absorption_at_589_nm_per_μm": 0, "efficiency_of_an_ideal_solar_cell_0.5_μm_thick_by_direct_absorption_percent": 9.6}, "structure": {"cell": {"a": 10.316, "c": 6.714}, "sites": [["Cs", "8c", 0.0794, 0.3113, 0], ["U", "2a", 0, 0, 0.4692], ["S", "2a", 0, 0, 0.0973], ["S", "8c", 0.087, 0.2263, 0.5024]], "relaxed_in": "r²SCAN+rVV10", "starting_structure": "a calculated one from the Open Quantum Materials Database"}, "ground_state": {"method": "r²SCAN+rVV10", "program": "dft", "energy_above_hull_meV_per_atom": 53, "magnetic_order": "none"}, "notes_on_the_results": {"notes": ["Every transition is moved up by 1.12 eV, which makes the least direct gap 2.31 eV, as in HSE06. The band gap in HSE06 is 2.23 eV, and without phonons nothing is absorbed between the two.", "The transition across r²SCAN+rVV10's least direct gap, at the zone-boundary point k = (1, 0, 0), is forbidden or nearly so: its Kane energy 2|p|²/m is under 0.01 eV. No transition at that point up to 3.0 eV higher has a mean Kane energy of 1 eV.", "The polarisations' onsets lie close together: their spread, from where one reaches 1 per μm to where all do, is 0.03 eV.", "Up to 9 eV, the mean ε₂, smoothed by 0.1 eV, has 5 peaks, of which the lowest in energy and the most prominent are 1.5 at 2.6 eV, 5.1 at 3.4 eV, 6.6 at 5.6 eV and 4.6 at 8.0 eV.", "The mean index rises by 0.5398 from 656 to 486 nm, for an Abbe number of 2.3, which doesn't count, since the crystal absorbs at or near those wavelengths.", "Sunlight (AM1.5G) offers 10.2 mA/cm² above the band gap of 2.23 eV, of which a film 500 nm thick on a mirror, with no reflection at its front, absorbs 5.5 by direct transitions. With only the radiative loss of a perfect absorber with that gap, a film's efficiency would be 9.6%.", "With an empty 5f shell, the real absorption can begin far under HSE06's gap. UO₃'s begins about 1 eV under it (Wei et al., Chem. Sci. 16, 6744, 2025), and uranyl salts absorb from 2.5 eV (Skrodzki et al., Sci. Rep. 8, 11629, 2018), though our HSE06 gives UO₂F₂ a gap of 5.0 eV. If p, d or f levels of uranium form a band edge, spin–orbit coupling mixes them, which can brighten a weak or forbidden transition, though not one that parity forbids. r²SCAN+rVV10 misplaces the f levels of uranium, so the transitions from or to them are unreliable.", "Spin–orbit coupling, which is left out, narrows the least direct gap by 0.40 eV, and may move the onsets by as much. The absorption at 589 nm could then be much stronger. A solar cell's efficiency could be far from this one.", "The remaining notes are on the crystal's structure and ground state.", "Another structure of this formula, one built by analogy with a form of K₄UO₅, in space group P-1, lies 53 meV per atom below the crystal."]}, "run_times": {"this_property": ["HSE06 single point with band energies, 2 runs (10 atoms, 45 k-points): 98 s (bands at 1 k-point) and 2.5 min (bands at 4 k-points) on 16 vCPUs.", "r²SCAN+rVV10 single point with independent-particle optics (10 atoms, 45 k-points, 113 bands, k·p interpolation between the k-points): 54 s on 4 vCPUs (Intel Xeon).", "r²SCAN+rVV10 single point with independent-particle optics (10 atoms, 45 k-points, 1 k-point for the optics, 30 empty bands): 1.7 min on 4 vCPUs (Intel Xeon).", "Together these used 76 vCPU-minutes."]}}